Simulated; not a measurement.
{"formula": "TlPbAcBr6", "space_group": "P4_2nm", "property": "electric field gradients and quadrupole couplings", "method": {"name": "r²SCAN+rVV10", "program": "dft", "known_error": "In our tests on 74 crystals, 83 quadrupole couplings of various elements lay typically 10% from the measured ones, and within 25% four times in five, though small ones can be far off."}, "notes": ["The gradients are for atoms at rest. Vzz is the tensor's principal value of largest size. A coupling is the size of eQVzz/h, for the isotope's tabulated quadrupole moment Q (Stone, IAEA, INDC(NDS)-0833, 2021). A site's number counts its element's sites in the structure's order.", "Spin–orbit coupling is left out, which can move the gradients at and beside Tl and Pb. In our tests it moved some heavy elements' by next to nothing, and Bi's in Bi₂Se₃ by over half.", "The remaining notes are on the crystal's structure and ground state.", "Without spin–orbit coupling, the gap in r²SCAN+rVV10 of a halide of Tl or Pb is typically about 10% too narrow.", "With spin–orbit coupling a gap in r²SCAN+rVV10 is usually too narrow, so it needn't be nearer the real one than the gap without."], "caution": "Some of these results are doubtful; see the notes after them.", "values": {"sites": {"Tl": {"Vzz_1e21_V_per_m2": 3.03, "asymmetry": 0.31}, "Pb": {"Vzz_1e21_V_per_m2": -3.77, "asymmetry": 0.16}, "Ac": {"Vzz_1e21_V_per_m2": 7.97, "asymmetry": 0.68}, "Br1": {"Vzz_1e21_V_per_m2": -11.1, "asymmetry": 0.83, "Vzz_axis": "at right angles to c", "isotope": "79Br", "quadrupole_coupling_size_MHz": 82.6, "highest_NQR_line_MHz": 45.8}, "Br2": {"Vzz_1e21_V_per_m2": 13.3, "asymmetry": 0.83, "Vzz_axis": "towards a neighbouring Pb", "isotope": "79Br", "quadrupole_coupling_size_MHz": 99.6, "highest_NQR_line_MHz": 55.2}, "Br3": {"Vzz_1e21_V_per_m2": 11.8, "asymmetry": 0.88, "Vzz_axis": "at 28° to its shortest bond (to Ac)", "isotope": "79Br", "quadrupole_coupling_size_MHz": 87.9, "highest_NQR_line_MHz": 49.4}}}, "structure": {"cell": {"a": 7.252, "c": 14.027}, "sites": [["Tl", "2a", 0, 0, 0], ["Pb", "2a", 0, 0, 0.3337], ["Ac", "2a", 0, 0, 0.667], ["Br", "4c", 0.1873, 0.1873, 0.4984], ["Br", "4c", 0.206, 0.206, 0.8228], ["Br", "4c", 0.2053, 0.2053, 0.1774]], "relaxed_in": "r²SCAN+rVV10", "starting_structure": "a calculated one from the Alexandria database"}, "ground_state": {"method": "r²SCAN+rVV10", "program": "dft", "energy_above_hull_meV_per_atom": 120, "magnetic_order": "none"}, "notes_on_the_results": {"notes": ["By Löwdin's projections, Br1's p orbital along the axis of Vzz holds 1.88 electrons, and the two across it 1.74 each on average; Br2's p orbital along the axis of Vzz holds 1.70 electrons, and the two across it 1.84 each on average; Br3's p orbital along the axis of Vzz holds 1.71 electrons, and the two across it 1.83 each on average. These counts move charge from anions to cations, so they compare only between sites with like neighbours, and to about 0.03 electron. In our tests an imbalance of under 0.2 electron followed the gradient poorly.", "We haven't compared a gradient at Tl, Pb and Ac with measurement, so the known error doesn't cover it.", "Where the asymmetry is near 1, Vzz's sign and axis say little."]}, "run_times": {"this_property": ["r²SCAN+rVV10 single point with electric field gradients (18 atoms, 75 k-points): 28 s on 16 vCPUs (Intel Xeon).", "r²SCAN+rVV10 single point (18 atoms, 75 k-points): 44 s on 16 vCPUs (Intel Xeon).", "Together these used 19 vCPU-minutes."]}}